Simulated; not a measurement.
{"formula": "Ba2Cu6P3", "space_group": "P-62m", "property": "plasma frequency and Fermi velocity", "method": {"name": "r²SCAN", "program": "The DFT code and BoltzTraP2 26.3.1", "known_error": "In our tests on 28 metals, its plasma frequencies missed the measured ones by 13% in the median and were mostly too high, most of all in the magnets Fe and FeSn, at 1.7 and 2.6 times the measured."}, "notes": ["BoltzTraP2 interpolated the bands from 108 irreducible k-points. The sums over the Fermi surface are at 300 K, without spin–orbit coupling. The plasma frequency is Drude's, unscreened. All electrons are taken to have one mean free path λ, which isn't calculated. Correlations that make electrons heavier are left out."], "values": {"plasma_frequency_eV": 2.4, "rms_fermi_velocity_1e5_m_per_s": 5.94, "resistivity_times_mean_free_path_1e-16_ohm_m2": 51.7, "lowest_plasma_frequency_eV": 1.16, "highest_plasma_frequency_eV": 3.82, "resistivity_times_mean_free_path_along_best_axis_1e-16_ohm_m2": 21.2, "resistivity_times_mean_free_path_along_worst_axis_1e-16_ohm_m2": 184}, "structure": {"cell": {"a": 7.847, "c": 4.127}, "sites": [["Ba", "2c", "1/3", "2/3", 0], ["Cu", "3f", 0.1895, 0, 0], ["Cu", "3g", 0.8016, 0, 0.5], ["P", "3g", 0.3316, 0, 0.5]], "relaxed_in": "r²SCAN", "starting_structure": "a calculated one from the Alexandria database"}, "ground_state": {"method": "r²SCAN", "program": "dft", "energy_above_hull_meV_per_atom": 28, "magnetic_order": "none"}, "notes_on_the_results": {"notes": ["The plasma frequency is 1.16 eV in the ab plane and 3.82 along c, with a root mean square of 2.40. On their own k-mesh, these sums have 0.13 states per eV and atom at the Fermi level.", "The resistivity times λ is 184 × 10⁻¹⁶ Ω m² in the ab plane and 21.2 along c, with a harmonic mean of 51.7."]}, "run_times": {"this_property": ["r²SCAN single point with band energies (11 atoms, 250 k-points, bands at 42 k-points): 31 s on 4 vCPUs (AMD EPYC).", "r²SCAN single point with band energies, 2 runs (11 atoms, 250 k-points): 16 s (bands at 108 k-points) and 38 s (bands at 320 k-points) on 16 vCPUs (AMD EPYC).", "BoltzTraP2, band interpolation and Boltzmann transport, 2 runs (11 atoms, 5 bands): 2 s (42 irreducible k-points) and 2 s (108 irreducible k-points) on 4 vCPUs (AMD EPYC).", "Together these used 17 vCPU-minutes."]}}